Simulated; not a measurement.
{"formula": "Na3Ac2NpTe6", "space_group": "C2/m", "property": "orbital make-up of the electronic states", "method": {"name": "r²SCAN+rVV10, with Löwdin's projections of the states", "program": "our DFT code", "known_error": "In our tests on 61 crystals, our DFT code and VASP agreed within 0.05 eV on a centre and 1 point on a share nine times in ten, but another choice of orbitals often changes a share by 10 to 60% of itself, and typically moves a centre by 0.1 eV, or by 0.3 for an early metal's d and 0.7 for a metal's p."}, "notes": ["Our DFT code projects the states on free atoms' orbitals, made orthogonal by Löwdin's method, and our own script averages over energy, so counts and shares are approximate.", "A shell's centre is the mean energy of the middle 80% of its filled states, over all its element's atoms, and its marks are the means around their 10% and 90% points. Its count includes its share of the bonds, so a formally empty shell has one too.", "Energies are from the valence-band top, and states are counted down to −12 eV, or −17 for Ac 6d, Np 6d, Te 5s and Te 5p. A shell may have gaps between its marks, so its centre is a mean and needn't be a level. Weight in a distant band can pull a mark far out, and the centre too.", "In reality the 5f states of Np are much changed by spin–orbit coupling and by correlation, which are left out, so their figures are only a rough guide.", "The shares of the highest filled and the lowest empty state are means over any states that are degenerate with them. Those within 0.3 eV can differ, since a flatter band nearby can outweigh that state.", "The rest of the states lies in shells that aren't named, such as most elements' outer s, or in no orbital, as between the atoms. Most metals' empty p shells aren't projected on, so their neighbours' counts and shares take in part of that weight.", "The d shells of Ac and Np are wide enough to take in part of the neighbours' states, so their weight in the filled states can be too high.", "The f shell of Ac is empty in the free atom, so its count is mixed in from other states, and its weight in the filled states depends much on the projection.", "These states are calculated without spin–orbit coupling, which would split Te 5p.", "The remaining notes are on the crystal's structure and ground state.", "A partly filled 5f shell has several states in r²SCAN, and a calculation can end in one that is up to 0.1 eV per atom above the lowest, with another gap and another ranking of the magnetic orders.", "The ground state's moments on neptunium are the spins alone, without the orbital moments that spin–orbit coupling brings. The real moments on neptunium, and their order, may be quite different, or they may vanish.", "With moments on an open 5f shell, the gap in r²SCAN+rVV10 was typically one to two thirds of HSE06's in our tests, both without spin–orbit coupling, which may narrow them.", "With spin–orbit coupling a gap in r²SCAN+rVV10 is usually too narrow, so it needn't be nearer the real one than the gap without.", "r²SCAN+rVV10 can choose the wrong magnetic order, or give one to a crystal that really has none."], "caution": "The crystal's structure or ground state is in some doubt; see the notes after the results.", "values": {"filled_shells": {"Ac 6d": {"electrons_per_atom": 1.9, "centre_eV": null, "lower_mark_eV": null, "upper_mark_eV": -1.3}, "Ac 5f": {"electrons_per_atom": 0.4, "centre_eV": -2.45, "lower_mark_eV": -9.9, "upper_mark_eV": -0.8}, "Np 6d": {"electrons_per_atom": 1.9, "centre_eV": null, "lower_mark_eV": null, "upper_mark_eV": -1.3}, "Np 5f": {"electrons_per_atom": 4.2, "centre_eV": -0.41, "lower_mark_eV": -1.3, "upper_mark_eV": -0.1}, "Te 5s": {"electrons_per_atom": 1.7, "centre_eV": -10.19, "lower_mark_eV": -10.5, "upper_mark_eV": -9.7}, "Te 5p": {"electrons_per_atom": 4.7, "centre_eV": -1.82, "lower_mark_eV": -2.9, "upper_mark_eV": -0.9}}, "shares_within_0.3_eV_of_the_valence_band_top_percent": {"Np 5f": 76, "Te 5p": 19, "Ac 6d": 2, "Ac 5f": 1, "Np 6d": 1, "the rest": 1}, "shares_within_0.3_eV_of_the_conduction_band_bottom_percent": {"Np 5f": 51, "Ac 6d": 25, "Np 6d": 13, "Te 5p": 4, "Ac 5f": 1, "the rest": 5}, "shares_of_the_highest_filled_state_percent": {"Np 5f": 61, "Te 5p": 35, "Ac 5f": 2, "Ac 6d": 1, "the rest": 1}, "shares_of_the_lowest_empty_state_percent": {"Ac 6d": 56, "Np 6d": 27, "Te 5p": 8, "the rest": 9}}, "structure": {"cell": {"a": 20.067, "b": 4.674, "c": 9.189, "beta": 101.76}, "sites": [["Na", "2a", 0, 0, 0], ["Na", "4i", 0.3325, 0, 0.666], ["Ac", "4i", 0.3348, 0, 0.17], ["Np", "2c", 0, 0, 0.5], ["Te", "4i", 0.1625, 0, 0.5748], ["Te", "4i", 0.1654, 0, 0.0864], ["Te", "4i", 0.4976, 0, 0.737]], "relaxed_in": "r²SCAN+rVV10", "starting_structure": "a calculated one from the Alexandria database"}, "ground_state": {"method": "r²SCAN+rVV10", "program": "our DFT code", "energy_above_hull_meV_per_atom": 5, "magnetic_order": "antiferromagnetic"}, "notes_on_the_results": {"notes": ["Part of Ac 6d lies far down, among the s bands, which pull its lower mark down to −10.2 eV, and can pull its centre too, which comes out at −2.99 eV, so neither is given as a value.", "Part of Np 6d lies far down, among the s bands, which pull its lower mark down to −10.1 eV, and can pull its centre too, which comes out at −2.90 eV, so neither is given as a value.", "The remaining notes are on the crystal's structure and ground state.", "The ground state's band edges weren't searched for again with spin–orbit coupling, so its gap with that may be too wide."]}, "run_times": {"this_property": ["Our DFT code, r²SCAN+rVV10 single point with density of states (24 atoms, 36 k-points, 294-point k-mesh for the density of states, spin-polarised): 20 min on 16 vCPUs (Intel Xeon)."]}}